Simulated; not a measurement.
{"material": "AlN with Gd on 16.7% of the cation sites, as a (0001) film at -1% biaxial strain", "series": ["AlN with 8 X on cation sites, in a cell of 48 formula units, as a film at -1% strain: the element X changes", "AlN with n Gd on cation sites, in a cell of 48 formula units, as a film at -1% strain: the number n changes", "AlN with 8 Gd on cation sites, in a cell of 48 formula units, as a film: the strain changes"], "method": "Plane-wave PAW DFT in our DFT code, with static nuclei, in a neutral periodic cell of 48 formula units, Al40Gd8N48. Structures were searched with the learned potential PET-MAD, which also proposed the steps, and relaxed on r²SCAN+rVV10's forces at the k-point (¼, ¼, ¼). Values in r²SCAN, PBEsol and LDA are each relaxed again in that functional, on its own lattice, and HSE06's are single points on the r²SCAN+rVV10 structures. Energies, gaps and charges are taken on four k-points that include Γ, after a search for lower electronic states, which also tries spin in the main method, and in the others if the gap is narrow. A gap is between the last filled and the first empty level there, a defect's included. The smooth cutoff is centred at 570 eV, or 510 eV in HSE06. The film is a bulk cell with no surfaces, whose plane is held at this strain from the same composition's stress-free wurtzite phase (positive is tensile). Its height is free. The cations are in one fixed quasi-random arrangement. The 4f shell of Gd is held in the core. Coordinations are Hoppe's effective ones, with their weighted bond lengths. The dopants' and vacancies' sites aren't searched again in the reversed state, so it can differ in energy. Uniform reversal is a climbing elastic band on which the columns of atoms along c are held in step. The atoms are otherwise free. A barrier is its top over the starting state. That top wasn't tested for a second unstable direction, so a lower way may lie beside it. The polarisation is half the charge that a reversal moves along c, by Berry phases. Those phases, and the images' and the reversed state's energies, are at (¼, ¼, ¼). The steepest slope is the field along c at which the band's own path would run downhill throughout. Nothing is relaxed in a field, so it only estimates the intrinsic coercive field. Real films switch by nuclei and moving walls, at lower fields. The free path holds no atoms, and its barrier depends on the cell's size. It was searched with PET-MAD, on which its way between the saddles rests. The other methods have only the saddle that is highest in the main one.", "known_errors": ["The checks against measurements give mean differences, for r²SCAN+rVV10 unless another method is named. Our marks were set beforehand. A value's is in brackets, and changes between compositions or stresses have to be within 50% of their size, with 80% going the right way.", "The polarisation, against the remanent one of AlScN, AlBN, AlYN, AlGdN, GaScN and ZnMgO films: 7% off on 15 values (mark 10%); the changes are 37% off; 6 of 6 go the right way. This met our marks.", "The steepest slope of a uniform reversal's energy against its polarisation, in stress-free cells, against alloy films' coercive fields: 4.0 times as large on 9 values (mark 50%). This missed our marks. In clamped AlScN it's 6 times. Films switch by nuclei and moving walls.", "That slope's relative changes, against those of coercive fields: the changes are 39% off; 12 of 14 go the right way. This met our marks.", "Barriers have no measured values. Other dopants weren't checked, nor the effects of vacancies.", "VASP's r²SCAN+rVV10 differs by 1% on 6 barriers (of 228 meV per formula unit on average).", "In undoped crystals, on 24 barriers (of 409 meV per formula unit on average), the differences from the RPA are 3% for r²SCAN+rVV10, 4% for r²SCAN, 8% for PBEsol, 4% for LDA and 2% for HSE06.", "The free path is searched twice, the second time harder, and the lower sound one is kept. ", "Our DFT code warns that the Berry phases' mesh is coarse, but 2×2×4 k-points changed 7 polarisations by 0.2% at most.", "Another quasi-random arrangement of the dopants changed 12 uniform barriers by 4% on average, and 19 meV per formula unit at most."], "starting_state": {"r²SCAN+rVV10": {"a_A": 3.195, "c_A": 5.144, "c_over_a": 1.61, "mean_u": 0.3818, "least_and_most_buckling_of_a_column_A": [0.21, 0.74], "volume_per_cation_site_A3": 22.74, "by_element": {"Al": {"coordination": 4.0, "bond_A": 1.9, "bader_charge_e": 2.49}, "Gd": {"coordination": 4.0, "bond_A": 2.227, "bader_charge_e": 1.86}, "N": {"coordination": 3.6, "bond_A": 1.915, "bader_charge_e": -2.39}}, "mean_stress_in_the_plane_GPa": -3.7}, "gap_eV": {"r²SCAN+rVV10": 3.76, "HSE06": 4.49}}, "uniform_reversal": {"by the layered hexagonal structure": {"motion": "Each buckled layer flattens, and buckles the other way.", "barrier_meV_per_formula_unit": {"r²SCAN+rVV10": 493.3, "r²SCAN": 490.4, "PBEsol": 452.6, "LDA": 468.0, "HSE06": 486.8}, "polarisation_uC_per_cm2": {"r²SCAN+rVV10": 126.4, "r²SCAN": 126.0, "PBEsol": 125.4, "LDA": 127.5}, "steepest_slope_as_a_field_there_and_back_MV_per_cm": {"r²SCAN+rVV10": [41.0, 40.1], "r²SCAN": [41.1, 40.3], "PBEsol": [37.3, 36.4], "LDA": [38.7, 37.8]}, "reversed_state's_energy_meV_per_formula_unit": {"r²SCAN+rVV10": 8.4, "r²SCAN": 8.1, "PBEsol": 7.3, "LDA": 7.8}, "r²SCAN+rVV10": {"anions'_mean_travel_against_the_cations_A": 1.217, "effective_charge_of_an_anion_over_that_travel_e": -2.95, "images": {"charge_switched_uC_per_cm2": [0.0, 4.1, 15.8, 37.1, 64.0, 94.4, 126.6, 158.6, 188.7, 215.4, 236.8, 248.6, 252.8], "energy_meV_per_formula_unit": [0.0, 13.0, 66.5, 182.1, 330.8, 449.2, 493.3, 450.3, 334.5, 190.8, 76.5, 21.8, 8.4], "largest_force_left_eV_per_A": 0.04}}, "top": {"r²SCAN+rVV10": {"a_A": 3.195, "c_A": 4.872, "c_over_a": 1.525, "mean_u": 0.5003, "least_and_most_buckling_of_a_column_A": [-0.02, 0.01], "volume_per_cation_site_A3": 21.54, "by_element": {"Al": {"coordination": 3.3, "bond_A": 1.818, "bader_charge_e": 2.5}, "Gd": {"coordination": 4.1, "bond_A": 2.195, "bader_charge_e": 1.86}, "N": {"coordination": 3.0, "bond_A": 1.827, "bader_charge_e": -2.4}}, "mean_stress_in_the_plane_GPa": -27.7}, "gap_eV": {"r²SCAN+rVV10": 2.7, "HSE06": 3.39}}}}, "lowest_free_path_found": {"search": "PET-MAD relaxed 10 paths, towards 1 reversed state. The one that was kept, by its r²SCAN+rVV10 top, began as the route by the layered hexagonal structure, taken by single columns. It has 22 high summits in PET-MAD, of which r²SCAN+rVV10 refined 1.", "barrier_meV_per_formula_unit": {"r²SCAN+rVV10": 65.3, "r²SCAN": 61.0, "PBEsol": 64.4, "LDA": 67.9, "HSE06": 60.6}, "r²SCAN+rVV10": {"barrier_eV_per_cell": 3.13, "barrier_over_the_lowest_uniform_one": 0.13, "columns_at_the_top": {"under a fifth of the way": 4, "on their way": 1, "over four fifths of the way": 19}}, "top": {"r²SCAN+rVV10": {"a_A": 3.195, "c_A": 5.248, "c_over_a": 1.642, "mean_u": 0.5753, "least_and_most_buckling_of_a_column_A": [-0.81, 0.74], "volume_per_cation_site_A3": 23.2, "by_element": {"Al": {"coordination": 3.9, "bond_A": 1.893, "bader_charge_e": 2.49}, "Gd": {"coordination": 4.0, "bond_A": 2.233, "bader_charge_e": 1.87}, "N": {"coordination": 3.5, "bond_A": 1.908, "bader_charge_e": -2.39}}, "mean_stress_in_the_plane_GPa": -3.8}, "gap_eV": {"r²SCAN+rVV10": 3.31, "HSE06": 4.04}}}, "changes": {"from": "AlN with Gd on 16.7% of the cation sites, as a (0001) film at 0% biaxial strain", "the barrier to uniform reversal by the layered hexagonal structure, in meV per formula unit": {"r²SCAN+rVV10": 63.5, "r²SCAN": 60.4, "PBEsol": 65.5, "LDA": 68.8, "HSE06": 61.9, "methods_agree_on_the_sign": "yes"}, "the barrier on the lowest free path found, in meV per formula unit": {"r²SCAN+rVV10": 1.0, "r²SCAN": 0.7, "PBEsol": 1.3, "LDA": 1.6, "HSE06": 0.5, "methods_agree_on_the_sign": "too close to tell"}, "the polarisation that reverses by the layered hexagonal structure, in μC/cm²": {"r²SCAN+rVV10": 5.1, "r²SCAN": 4.9, "PBEsol": 5.2, "LDA": 5.5, "methods_agree_on_the_sign": "yes"}}, "r²SCAN+rVV10_structure_at_the_top_by_the_layered_hexagonal_structure": {"cell_A": [[9.586, 0.0, 0.0], [0.0, 11.068, 0.0], [0.0, 0.0, 9.745]], "fractional_positions": {"Al": "0.9947 0.0054 0.9520; 0.1592 0.2411 0.9631; 0.9984 0.1624 0.2225; 0.1736 0.4096 0.1756; 0.9932 0.9983 0.4929; 0.1501 0.2478 0.4739; 0.9907 0.1680 0.7228; 0.1622 0.4010 0.7502; 0.0051 0.4994 0.9398; 0.1557 0.7608 0.9647; 0.0061 0.6798 0.1961; 0.1615 0.9349 0.1816; 0.9956 0.5041 0.5136; 0.1511 0.7507 0.4657; 0.9902 0.6704 0.7475; 0.1581 0.9270 0.7516; 0.3337 0.0061 0.9661; 0.5039 0.2516 0.9840; 0.3276 0.1775 0.1990; 0.5157 0.3982 0.2133; 0.5056 0.2448 0.4526; 0.3282 0.1621 0.7366; 0.3398 0.4916 0.9649; 0.4921 0.7472 0.9538; 0.4943 0.9329 0.2249; 0.5005 0.7522 0.4878; 0.5015 0.9231 0.7154; 0.8337 0.2573 0.9729; 0.6738 0.1589 0.2466; 0.6709 0.9952 0.4763; 0.8354 0.2508 0.4803; 0.6708 0.1580 0.6977; 0.8393 0.4167 0.7231; 0.6753 0.5003 0.9712; 0.8327 0.7459 0.9652; 0.8451 0.9198 0.2479; 0.6755 0.5036 0.4724; 0.8382 0.7468 0.4868; 0.6743 0.6728 0.7246; 0.8356 0.9138 0.7033", "Gd": "0.3205 0.0082 0.4682; 0.5189 0.4019 0.7167; 0.3126 0.6590 0.2138; 0.3197 0.4766 0.4528; 0.3174 0.6691 0.7155; 0.6721 0.9984 0.9733; 0.8694 0.4244 0.2360; 0.6624 0.6772 0.2213", "N": "0.9999 0.0057 0.2214; 0.1534 0.2478 0.1896; 0.9969 0.1596 0.4906; 0.1206 0.3997 0.4681; 0.9927 0.0042 0.7237; 0.1610 0.2382 0.7473; 0.9872 0.1678 0.9553; 0.1684 0.4113 0.9590; 0.0630 0.5311 0.2194; 0.1465 0.7779 0.1667; 0.0006 0.6617 0.4881; 0.1375 0.9054 0.4710; 0.0064 0.4992 0.7345; 0.1352 0.7693 0.7643; 0.9911 0.6607 0.9560; 0.1650 0.9369 0.9634; 0.3288 0.0129 0.2122; 0.5068 0.2348 0.2230; 0.3254 0.2069 0.4574; 0.5338 0.4040 0.4639; 0.3260 0.9987 0.7227; 0.4993 0.2118 0.7118; 0.3367 0.1715 0.9777; 0.5063 0.4140 0.9636; 0.3462 0.4587 0.2046; 0.4797 0.7785 0.2261; 0.3241 0.6833 0.4700; 0.5144 0.9131 0.4899; 0.3173 0.4768 0.7144; 0.5172 0.7583 0.7158; 0.3284 0.6584 0.9637; 0.4759 0.9069 0.9510; 0.6712 0.9945 0.2311; 0.8370 0.2341 0.2508; 0.6695 0.1597 0.4694; 0.8341 0.4215 0.4879; 0.6748 0.9970 0.7185; 0.8267 0.2535 0.7019; 0.6711 0.1897 0.9749; 0.8470 0.4177 0.9714; 0.6647 0.4863 0.1902; 0.8586 0.7597 0.2501; 0.6651 0.6651 0.4760; 0.8328 0.9148 0.4799; 0.6990 0.5168 0.7530; 0.8343 0.7520 0.7019; 0.6637 0.6735 0.9697; 0.8611 0.8998 0.9715"}}, "run_times": ["one route's r²SCAN+rVV10 relaxations and elastic bands in our DFT code, with starts and steps from PET-MAD (96 atoms): 1,203 s on 8 vCPUs (Intel Xeon).", "a search for paths with PET-MAD, and its r²SCAN+rVV10 saddles in our DFT code, 2 runs (96 atoms): 3,242 to 5,116 s each on 16 vCPUs (AMD EPYC, Intel Xeon).", "r²SCAN+rVV10 single points in our DFT code, with a search for lower electronic states and Bader charges (96 atoms): 1,014 s on 8 vCPUs (Intel Xeon).", "the phases, bands and saddle relaxed again in r²SCAN, in our DFT code, with steps from PET-MAD (96 atoms): 1,287 s on 8 vCPUs (Intel Xeon).", "r²SCAN single points in our DFT code, with a search for lower electronic states (96 atoms): 261 s on 8 vCPUs (Intel Xeon).", "the phases, bands and saddle relaxed again in PBEsol, in our DFT code, with steps from PET-MAD (96 atoms): 546 s on 8 vCPUs (Intel Xeon).", "PBEsol single points in our DFT code, with a search for lower electronic states (96 atoms): 220 s on 8 vCPUs (Intel Xeon).", "the phases, bands and saddle relaxed again in LDA, in our DFT code, with steps from PET-MAD (96 atoms): 311 s on 8 vCPUs (AMD EPYC).", "LDA single points in our DFT code, with a search for lower electronic states (96 atoms): 140 s on 8 vCPUs (Intel Xeon).", "HSE06 single points in our DFT code, with a search for lower electronic states (96 atoms): 557 s on 16 vCPUs (Intel Xeon).", "r²SCAN+rVV10 single points in our DFT code, with a search for lower electronic states and Berry phases (96 atoms): 487 s on 8 vCPUs (Intel Xeon).", "r²SCAN single points in our DFT code, with a search for lower electronic states and Berry phases (96 atoms): 531 s on 8 vCPUs (Intel Xeon).", "PBEsol single points in our DFT code, with a search for lower electronic states and Berry phases (96 atoms): 358 s on 8 vCPUs (AMD EPYC).", "LDA single points in our DFT code, with a search for lower electronic states and Berry phases (96 atoms): 401 s on 8 vCPUs (Intel Xeon)."]}